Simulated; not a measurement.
{"material": "amorphous Sb₄₀Ge₈Se₅₂", "nominal_atomic_percent": {"Ge": 8.0, "Sb": 40.0, "Se": 52.0}, "how_its_cells_were_made": "A learned potential (a NEP) cooled 6 melts of about 100 atoms (starting temperature 1200 K) at 0.7 K/ps, under 0.3 GPa, and another, PET-MAD, annealed them. VASP, in r²SCAN+rVV10 without spin, then relaxed each glass's atoms and volume at 0 K. The melts were cooled under a load, which was chosen to bring six trial glasses near their measured densities. So fast a quench leaves more disorder than a real glass has, and the composition may really crystallise or unmix.", "cell": "Number 3 of 6. One cell's values scatter about the glass's.", "atoms_in_the_cell": {"Ge": 8, "Sb": 40, "Se": 52}, "structure": {"method": "A learned potential's quench, last relaxed in r²SCAN+rVV10 by our DFT code.", "cubic_cell_side_angstrom": 14.425, "positions_angstrom": {"Ge": [[8.82, 6.91, 11.24], [14.15, 2.44, 0.34], [6.79, 10.5, 3.04], [3.91, 9.84, 11.2], [1.01, 0.41, 0.18], [5.51, 13.52, 11.04], [13.29, 6.75, 6.32], [6.52, 3.95, 7.71]], "Sb": [[9.96, 3.5, 6.15], [10.58, 0.48, 13.8], [0.79, 10.02, 13.57], [6.43, 3.86, 3.71], [2.4, 4.1, 7.19], [1.4, 4.14, 1.47], [10.07, 10.27, 10.18], [12.38, 8.46, 10.53], [4.43, 5.02, 10.78], [12.58, 4.99, 4.34], [13.69, 13.63, 9.72], [2.72, 8.34, 6.99], [6.39, 8.29, 6.42], [0.48, 5.98, 8.32], [3.9, 8.5, 0.58], [14.01, 6.37, 2.18], [10.61, 3.86, 2.32], [3.99, 4.32, 0.05], [3.19, 12.38, 11.93], [6.13, 12.83, 0.65], [10.5, 13.99, 7.9], [1.22, 2.51, 11.26], [4.67, 10.42, 7.3], [9.36, 14.03, 11.25], [10.48, 7.22, 4.32], [10.88, 11.02, 14.38], [13.07, 12.54, 1.23], [7.1, 0.44, 5.6], [10.3, 10.17, 5.37], [10.81, 14.12, 3.95], [9.49, 3.65, 12.48], [1.5, 9.46, 4.68], [3.21, 14.24, 8.15], [0.83, 9.71, 8.59], [0.41, 14.39, 5.58], [10.8, 4.71, 8.75], [5.76, 1.59, 12.07], [2.59, 2.44, 3.46], [10.09, 7.28, 0.54], [3.45, 5.16, 4.76]], "Se": [[13.43, 3.04, 12.58], [11.84, 0.96, 6.1], [8.33, 9.86, 7.06], [8.06, 1.78, 3.59], [9.02, 12.93, 5.42], [7.87, 5.59, 13.07], [12.35, 12.06, 3.97], [5.59, 9.55, 9.55], [8.77, 2.23, 0.07], [14.32, 13.24, 13.24], [7.9, 5.2, 5.91], [7.97, 2.15, 10.79], [2.71, 1.45, 13.2], [5.12, 2.55, 1.54], [8.72, 6.26, 2.52], [13.5, 9.07, 5.53], [1.58, 7.59, 14.2], [1.87, 8.61, 10.72], [8.46, 1.76, 7.49], [4.39, 5.66, 8.23], [1.79, 7.05, 3.6], [11.26, 7.06, 7.65], [3.67, 12.23, 0.05], [12.84, 9.03, 13.1], [1.89, 5.04, 11.39], [11.19, 6.45, 11.56], [0.51, 2.56, 5.1], [3.06, 13.78, 5.65], [5.69, 8.6, 3.9], [5.06, 6.3, 1.37], [4.39, 2.5, 10.06], [12.45, 1.96, 1.94], [13.36, 3.92, 8.67], [8.5, 9.15, 11.91], [1.75, 14.3, 2.33], [4.96, 8.23, 12.64], [11.24, 11.97, 11.89], [7.29, 12.44, 12.2], [11.53, 5.07, 0.21], [5.14, 2.76, 5.77], [9.44, 13.13, 0.85], [6.84, 10.3, 0.67], [0.16, 10.49, 1.61], [5.66, 12.54, 3.34], [5.79, 13.42, 8.64], [0.38, 0.87, 8.04], [11.78, 8.37, 2.32], [9.13, 10.26, 3.05], [1.94, 12.06, 9.15], [8.11, 6.3, 9.16], [12.42, 12.05, 8.11], [11.63, 1.03, 9.86]]}}, "density": {"method": "The volume that VASP's r²SCAN+rVV10 gave after the learned potential's quench.", "known_error": "It was about 4% under the measured density in 32 chalcogenide glasses and films.", "g_per_cm3": 5.29}, "thermal_conductivity": {"method": "Calculated by the harmonic theory of Allen and Feldman, in r²SCAN+rVV10 without spin, by our plane-wave PAW DFT code. That relaxed the cell's atoms again at its volume, to 0.003 eV/Å, and found its force constants by perturbation theory, at 300 eV and Γ. They were interpolated to 4×4×4 wavevectors, with the long-ranged forces of the Born charges. A mode's diffusivity sums its couplings to the others by the heat flux, and we gave that sum's delta function a Gaussian's standard deviation of 0.34 meV, which is four spacings of the lower half of the modes. The modes have Bose–Einstein statistics, and the structure is frozen at every temperature. Anharmonicity, the long free paths of sound waves, any electrons' heat and a film's interfaces are left out.", "known_error": "It usually reads low, and it failed its check on changes. For about 35 chalcogenide glasses and films at room temperature, it gave a median of about 0.75 of the measured value, and 0.6 to 1.15 for eight in ten. Most bulk selenides read about 0.7, as did Ge₂Sb₂Te₅, the best-measured film, while one laboratory's films and two Te-rich glasses mostly read high. It followed the changes among bulk Ge–Ga–Se glasses, but among like tellurides it did worse than assuming none. Other temperatures are unchecked, and many such glasses soften or crystallise below 600 K.", "at_300_k_w_per_m_k": 0.168, "along_x_y_and_z_at_300_k_w_per_m_k": [0.173, 0.16, 0.17], "by_temperature_w_per_m_k": {"100 K": 0.153, "150 K": 0.162, "200 K": 0.165, "250 K": 0.167, "300 K": 0.168, "400 K": 0.169, "500 K": 0.169, "600 K": 0.169}}, "dielectric_response": {"method": "Perturbation theory in r²SCAN+rVV10 by our DFT code, on one shifted k-point, with the ions' part from the harmonic modes at Γ. One soft mode can dominate that part in a cell.", "known_error": "These weren't checked against measurements, and defect levels in a quenched cell's gap can inflate them. In 99 chalcogenide cells the electronic constant was a median 6% above that of a method in VASP, and the static one 9%. In this cell, the program warned that the k-points may be too few for this response.", "electronic_dielectric_constant": 14.2, "static_dielectric_constant": 34.0, "mean_born_charges_e": {"Ge": 2.33, "Sb": 2.31, "Se": -2.14}}, "run_times": ["r²SCAN+rVV10 relaxation, perturbation theory with a field and Allen–Feldman sums in our DFT code (100 atoms): 1,271 s on 16 vCPUs (AMD EPYC)."]}